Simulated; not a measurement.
{"formula": "Pr3Tl5", "space_group": "Cmcm", "property": "Bader charges", "method": {"name": "r²SCAN, with Bader's analysis of the density", "program": "our DFT code", "known_error": "In our tests on ten compounds of lanthanides with 4f in the core, our DFT code's charge on the lanthanide was 0.03 to 0.08 e higher than VASP's, and no other element's differed by more."}, "notes": ["Sites are numbered by element in the order of the structure's list, and are given only where an element's atoms differ by 0.05 e or more.", "A Bader charge is not an oxidation state: in a salt it's usually smaller, and in an alloy it also counts how the atoms share the space.", "Our own script averages the atoms' charges, and gives any maximum of the density on a bond between two like atoms of a non-metal or metalloid to those atoms.", "Electrons between the atoms, as in an electride, count as an atom's unless the density has a maximum there.", "The values leave out spin–orbit coupling.", "The remaining notes are on the crystal's structure and ground state.", "Pr is calculated as trivalent, with its 4f electrons held in the core, so their moment and levels are left out. Its PAW file is pslibrary's, regenerated with an added f projector that was set by agreement with VASP.", "The ground state's values with spin–orbit coupling are our DFT code's without it, plus the changes that VASP finds in r²SCAN, since our DFT code can't add it with our PAW files that hold 4f electrons in the core."], "values": {"mean_charges_e": {"Pr": 1.38, "Tl": -0.83}, "charges_of_unlike_sites_e": {"Tl1": -0.64, "Tl2": -0.87, "Tl3": -0.89}, "mean_basin_volumes_Å3": {"Pr": 24.0, "Tl": 32.0}}, "structure": {"cell": {"a": 10.343, "b": 8.395, "c": 10.699}, "sites": [["Pr", "4c", 0, 0.1284, 0.25], ["Pr", "8e", 0.2971, 0, 0], ["Tl", "4c", 0, 0.5112, 0.25], ["Tl", "8f", 0, 0.1923, 0.5444], ["Tl", "8g", 0.215, 0.7928, 0.25]], "relaxed_in": "r²SCAN", "starting_structure": "a calculated one from the Materials Project"}, "ground_state": {"method": "r²SCAN", "program": "our DFT code", "energy_above_hull_meV_per_atom": 0, "magnetic_order_without_4f_moments": "none"}, "run_times": {"this_property": ["Our DFT code, r²SCAN single point with Bader charges (16 atoms, 192 k-points): 15 s on 16 vCPUs (AMD EPYC)."]}}